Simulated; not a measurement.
{"fragment": "CH3N(CH)CHC(CH2)O", "formula": "C5H7NO", "face": "NiSi(010)", "about": "Part of a network of reactions for the thermal atomic layer deposition of NiSi on itself. The slab was cut from the crystal at rev-vdW-DF2's lattice (a = 5.156, b = 3.364, c = 5.600 Å), and is 6.7 Å thick, with its lowest 40% of atoms held and Ni and Si outermost. In rev-vdW-DF2 its surface energy is 16% above that of the lowest face that was tried, (111), at chemical potentials midway between those of the film's equilibria with its two neighbouring solids. In rev-vdW-DF2's tests of this slab with Cl, CO and an adatom, a finer k-mesh than the energies' moved an energy of adsorption by up to 0.01 eV (0.9%), a wider cell (where the site was the same) by 0.05 eV (3.9%), and more held layers by 0.03 eV (2.3%), where the percentages are of those energies' mean size. Large adsorbates in the wide cell also shift the top atoms sideways, by up to 0.5 Å, which those tests don't cover. ", "method": "Plane-wave PAW DFT. rev-vdW-DF2 made the structures and vibrations, from starts that learned potentials proposed, and r²SCAN+rVV10, optB88-vdW and RPBE are single points on those structures. optB88-vdW is close kin to rev-vdW-DF2, so their agreement shows little, and RPBE has no dispersion, so it binds large fragments too weakly. A star marks what is adsorbed. Each fragment is alone in its cell on a clean face, where a film that grows is crowded and rough. Energies are electronic, with no zero-point energy unless they say so. The slab is Ni40Si40, with its lowest 32 atoms held, in a cell of 1.16 nm² by 25 Å, with a dipole correction. Its k-mesh is 2×2 shifted for structures and 3×3 shifted for energies, which are extrapolated from a Gaussian smearing of 0.2 eV. Each energy had a search for lower electronic states. rev-vdW-DF2's also tested for a magnet, and the other methods have spin only where it found one. Free molecules and solids were relaxed in rev-vdW-DF2 too, in cells and meshes of their own, and each method has one cutoff for them and the slab. Atoms count as bonded within 1.22 times the sum of their covalent radii plus 0.1 Å, and hollows of different stacking aren't told apart. Wavenumbers are with the slab held still, so by the reduced mass the stretch of a bond to one of its atoms is too low, by up to about half where that atom is much the lighter.", "search": "The learned potential PET-MAD relaxed 112 starts, which were made by docking it at random sites. It then tried 96 changes to the lowest. Another learned potential relaxed 144 more starts. DFT relaxed 5 of the proposed structures.", "known_errors": ["Against 9 binding energies of H, O and small molecules on Ru, Rh and Ir, derived from measurements, the mean absolute error was 0.33 eV (29% of the mean size) in rev-vdW-DF2, 0.49 (43%) in r²SCAN+rVV10, 0.33 (29%) in optB88-vdW and 0.29 (25%) in RPBE. In rev-vdW-DF2, all of them were too strong. RPBE's error is mostly that of NH₃ and two alkanes, which it binds too weakly or not at all. In rev-vdW-DF2, 7 differences between them of over 0.2 eV (0.61 on average) were 25% off, and 100% had the right sign. So rev-vdW-DF2 missed our pass mark (0.2 eV and 25%, with differences under 50% off and 85% right in sign). Trends between faces are barely tested. No measured case had a halogen, a precursor or a large ligand, or was on Mo or a compound.", "A random 75 early fragments were searched again, about three times as hard and from another seed. In rev-vdW-DF2 that found a state over 0.1 eV lower (3% of a mean formation energy) in 6 of them, by at most 0.8 eV. The larger ones among them had had about 50 to 65 starts on PET-MAD, where later ones have 112."], "first_starts_that_became_something_else_on_PET-MAD": {"cyclo[C(O)CH(N(CH)(CH3))CH2]*": 2, "cyclo[C(O)CH2CHN(CH3)CH]*": 1, "cyclo[CH(C(CH2)(O))CHN(CH3)]*": 1, "CH3N(CH)CHCCH2* + O*": 1, "others": 1}, "formation_energy_eV": {"reaction": "5 CH4(g) + NH3(g) + H2O(g) → CH3N(CH)CHC(CH2)O* + 9 H2(g)", "rev-vdW-DF2": 4.25, "r²SCAN+rVV10": 4.65, "optB88-vdW": 4.16, "RPBE": 6.56, "range": "2.40 eV, 49% of their mean size (0.49 eV without RPBE)", "signs": "agree"}, "in_rev-vdW-DF2": {"bonded": "C to 1 Si (×2); C to 1 Ni; O to 1 Si", "bonds_to_the_slab_Å": {"C1–Si(s)": [1.86], "C8–Ni(s)": [2.19], "C11–Si(s)": [1.97], "O14–Si(s)": [1.73]}, "own_bonds_Å": {"C1–N3": 1.32, "N3–C4": 1.46, "N3–C8": 1.45, "C8–C10": 1.42, "C10–C11": 1.47, "C10–O14": 1.33}, "bader_charge_e": -1.66, "bader_charges_e": {"C1": -0.08, "N3": -1.11, "C4": 0.34, "C8": 0.19, "C10": 0.61, "C11": -0.54, "O14": -1.35}, "work_function_eV": {"clean": 5.01, "with_it": 3.63}, "d_band_centre_of_the_bonded_atoms_when_clean_eV": -1.77, "largest_move_of_a_slab_atom_Å": 0.27, "poses_and_their_eV_above_it_on_the_structures_mesh": [["C to 1 Si (×2); C to 1 Ni; O to 1 Si", 0.0], ["C to 1 Si (×2); C to 1 Ni; O to 1 Si", 0.08], ["C to 1 Ni and 1 Si; C to 1 Ni; C to 1 Si; O to 1 Si", 0.19], ["C to 1 Si (×3); O to 1 Ni", 0.28]], "structure_Å": "C1 0.00 0.00 1.75; H2 -0.34 -0.94 2.20; N3 0.45 0.91 2.60; C4 0.66 0.65 4.02; H5 1.72 0.78 4.26; H6 0.07 1.36 4.62; H7 0.36 -0.38 4.25; C8 0.83 2.23 2.14; H9 1.68 2.64 2.69; C10 -0.23 3.13 1.86; C11 -0.14 4.60 1.87; H12 0.71 4.96 2.47; H13 -1.08 5.02 2.25; O14 -1.41 2.61 1.53; Si(s) 0.13 0.34 -0.07; Ni(s) 1.60 2.12 0.09; Si(s) 0.18 5.34 0.07; Si(s) -2.16 2.89 -0.01"}, "run_times": ["a search for a fragment's poses with the learned potential PET-MAD (94 atoms): 875 s on 16 vCPUs (AMD EPYC).", "relaxations with a learned potential, and not DFT (94 atoms): 24 s on one shared H100.", "rev-vdW-DF2 relaxation of a slab, 6 runs (80 to 94 atoms): 40 to 179 s each on 16 vCPUs (AMD EPYC, Intel Xeon).", "rev-vdW-DF2 single point on a slab, with a search for lower electronic states, 3 runs (80 to 94 atoms): 38 to 882 s each on 16 vCPUs (Intel Xeon).", "r²SCAN+rVV10 single point on a slab, with a search for lower electronic states, 2 runs (80 to 94 atoms): 256 to 477 s each on 16 vCPUs (AMD EPYC, Intel Xeon).", "optB88-vdW single point on a slab, with a search for lower electronic states, 2 runs (80 to 94 atoms): 35 to 50 s each on 16 vCPUs (AMD EPYC).", "RPBE single point on a slab, with a search for lower electronic states, 2 runs (80 to 94 atoms): 28 to 46 s each on 16 vCPUs (AMD EPYC).", "rev-vdW-DF2 force constants of an adsorbate by finite differences in the DFT code, 3 runs (94 atoms): 475 to 1,604 s each on 16 vCPUs (AMD EPYC, Intel Xeon)."]}